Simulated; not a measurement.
{"formula": "NH4ScAs2O7", "space_group": "P2_1/c", "property": "point defect", "of": {"defect": "Mg on Sc's site"}, "method": {"name": "r²SCAN supercell at one k-point, searched from several starting structures in PBEsol, relaxed in VASP, given its energies by single points in our DFT code, corrected for its size, and set against HSE06's band edges", "program": "VASP 6.6.1 for the supercells' structures, with our DFT code for their energies, our DFT code for the band edges and the permittivity, and pydefect 0.10.1 for the correction", "known_error": "Twenty-four acceptors' levels were 0.26 eV from measured ones on average, and mostly too deep, and localised holes were up to 0.8 eV too deep; formation energies were 0.5 eV off for Schottky and Frenkel pairs, nearly all in halides, and a like calculation of neutral oxygen vacancies was 0.8 eV off. All those tests but the oxygen vacancies' had VASP's energies for the supercells, and not our DFT code's. The cells weren't relaxed again in our DFT code, which would usually change the energies only slightly. A capture's relaxation and emission peak are more sensitive to that."}, "notes": ["Charges from +1 to −1 were calculated, in a supercell of 120 atoms whose images lie 9.9 Å apart. There, at one mean-value k-point, away from Γ, VASP relaxed ten defect structures with PBEsol, and then, with r²SCAN, the best at each charge that the defect held. A relaxation stops, often at its first step in the second functional, once it is predicted to gain under 4 meV more in the first or 8 meV in the second, and that gain is counted. One that runs out of steps may have up to 50 meV left. The size correction (after Kumagai and Oba) uses a static permittivity of 7.8 to 8.7 by axis.", "The remaining notes are on the crystal's structure and ground state.", "The gap in r²SCAN is typically 20 to 30% too narrow, by our tests."], "caution": "Some of these results are doubtful; see the notes after them.", "values": {"host_band_gap_eV": 5.89, "stable_charges": [0, -1], "further_charges_may_be_stable": true, "transition_levels": [{"charges": "0/-1", "above_valence_band_eV": 1.71, "below_conduction_band_eV": 4.18, "kind": "hole localised at the defect"}], "formation_energy_with_fermi_level_at_valence_band_top_eV": {"+1": null, "0": 2.52, "-1": 4.23}, "formation_energy_with_fermi_level_in_mid_gap_eV": 1.28, "growth_for_these_energies": {"chemical_potentials_from_elements_at_0_K_eV": {"Mg": -4.57, "Sc": -6.76}, "in_equilibrium_with": ["the phases into which the crystal would decompose, in its place", "solid As₂O₃ from the Materials Project", "solid H₂O from the Materials Project", "solid Sc(OH)₃ from the Materials Project", "solid ScAsO₄·H₂O (structure by analogy)", "solid NH₄MgAsO₄·6H₂O from the Materials Project"]}, "unpaired_electrons": {"0": 1, "-1": 0}, "capture_of_a_carrier": {"charge_before": 0, "captures": "electron", "zero_phonon_line_eV": 4.18, "relaxation_energy_eV": 1.37, "mean_phonon_energy_meV": 75, "huang_rhys_factor": 18.4, "classical_barrier_to_nonradiative_capture_eV": 1.44, "emission_peak_if_radiative_eV": 2.81, "emission_width_at_300_K_eV": 0.8}}, "structure": {"cell": {"a": 7.826, "b": 10.795, "c": 8.851, "beta": 107.8}, "sites": [["N", "4e", 0.1793, 0.1552, 0.0542], ["H", "4e", 0.1075, 0.1221, 0.1264], ["H", "4e", 0.0989, 0.2122, -0.0314], ["H", "4e", 0.2113, 0.08, -0.0023], ["H", "4e", 0.2967, 0.1964, 0.1214], ["Sc", "4e", 0.238, 0.6055, 0.2591], ["As", "4e", 0.1321, 0.5937, 0.8298], ["As", "4e", 0.4411, 0.6332, 0.6915], ["O", "4e", 0.0054, 0.5153, 0.2749], ["O", "4e", 0.0822, 0.7315, 0.741], ["O", "4e", 0.1467, 0.5964, 0.019], ["O", "4e", 0.306, 0.6121, 0.5075], ["O", "4e", 0.3435, 0.5493, 0.8156], ["O", "4e", 0.3582, 0.0691, 0.776], ["O", "4e", 0.4591, 0.7199, 0.2565]], "relaxed_in": "r²SCAN", "starting_structure": "a measured one from the Crystallography Open Database"}, "ground_state": {"method": "r²SCAN", "program": "our DFT code", "energy_above_hull_meV_per_atom": 20, "magnetic_order": "none"}, "notes_on_the_results": {"notes": ["The perfect crystal gains by a distortion that a defect or a carrier set off in another calculation, so it is probably unstable at 0 K, and these numbers are for the undistorted form.", "Aligned by the mean electrostatic potential, HSE06's valence-band top lies 0.80 eV below r²SCAN's, and its conduction-band bottom 0.44 eV above r²SCAN's, whose gap is 4.64 eV with the supercell's settings. Unless it is said below, a deep level stays put while those edges move, so its depth changes by that edge's shift.", "The formation energies and levels are from single points in our DFT code with r²SCAN, at the same k-point, on the structures that VASP relaxed: the perfect cell's and the defect's at charges of +1, 0 and −1, and also as the trapped hole distorts it. The elements' energies are our DFT code's too, as the chemical potentials are. The structures, the spins, the orbitals that decide which states count and the relaxation that follows a capture are VASP's. So are r²SCAN's own gap and band edges above, and the energy by which the perfect crystal traps a carrier, which therefore compares only roughly with the energies here.", "At the level (0/−1) the hole is localised on a single O (one with 1 As and 1 Mg neighbours). Its energy is taken from the orbital that it empties, in the distorted cell with that orbital filled, since r²SCAN would spread it out, and moves with the valence-band top from r²SCAN to HSE06. It isn't known whether the defect can turn positive, since no starting structure put a second hole into the first one's distortion.", "At a charge of −1, it has 6 O at 1.99 to 2.15 Å, where Sc had 6 O at 2.03 to 2.13 Å. At a charge of 0 the defect has the localised hole. 76% of its orbital is on one O, with 12% on another O nearby. The first O's bond to As, of 1.65 Å, lengthens by 0.08 Å, and its bond to Mg, of 2.10 Å, lengthens by 0.14 Å.", "At a charge of +1 it or the atoms near it can rearrange, but the best such structure that was found didn't come out stable: it has 5 O at 1.94 to 2.16 Å, where Sc had 6 O at 2.03 to 2.13 Å (of which 1 O is now 2.94 Å away), and lies 0.4 Å off the site, and 2 O atoms have moved 1.0 to 1.3 Å off their sites, and two O have formed a bond of 1.47 Å.", "By these energies the crystal can't form from H₂, N₂ and O₂ at 1000 K and 1 bar (−0.71 eV for H, −1.03 eV for N and −1.10 eV for O), so, of the growths that its competing phases allow, the one that needs the least of those gases is taken, whether or not it is the best. These energies put the crystal 19 meV per atom above its competing phases of other formulas, which is within the functional's error, so it is taken as level with them, which narrows the chemical potentials' range or fixes them.", "At a charge of 0 the defect can capture an electron from the conduction-band bottom, which frees 4.18 eV. The atoms then move, by 3.2 amu^½ Å in mass-weighted distance, and give 1.37 eV to phonons, so the emission peaks at 2.81 eV. Of that relaxation, 0.36 eV is the correction for the cell's size, mostly for the ions' polarisation beyond it. The motion and its forces are only those within the cell. By the forces that set off that motion, the phonons' mean energy is 75 meV, and so the Huang–Rhys factor is 18. That makes the band 0.75 eV wide at half its height in the cold, and 0.80 eV at 300 K. The two states' parabolas cross 1.4 eV up, which is the classical barrier to capture without light. Any error in HSE06's gap passes into these energies. Stiff modes rule the phonons' mean energy, so the Huang–Rhys factor is a lower bound. The electron is taken from its band's edge, though by this method it first traps itself in this crystal, by 1.48 eV, which would lower the zero-phonon line by as much. In our tests in GaN, this method's emission peaks were 0.15 to 0.9 eV too low.", "By this method a hole also traps itself in the perfect crystal, by 0.95 eV, so no more than the rest of its depth binds it to the defect.", "With the Fermi level less than 1.66 eV below the conduction-band bottom its energy is below zero, so it would form until it had pushed the Fermi level back.", "Only the nearest neighbours are listed, so longer bonds may be left out. HSE06 often makes so wide a gap too narrow, by a few tenths of an eV or, in the widest, by over 2 eV, so levels may lie further from one edge or both than is given, and one just inside the true gap may be missed. The edges' error also passes into the formation energies of charged states, and of those with a shallow or localised carrier.", "With two or more holes, this defect may have a lower structure than the search found, since two O atoms can then bond, and not every pair was tried. So the values that this is likeliest to change aren't given, and the others are for the structures that were found.", "The remaining notes are on the crystal's structure and ground state.", "Learned potentials relaxed some other structures of this formula and put them higher, and DFT didn't calculate them, so one may still be lower."]}, "run_times": {"this_property": ["Our DFT code, r²SCAN single point, 2 runs (60 atoms): 6 s (16 k-points) and 25 s (60 k-points) on 16 vCPUs.", "Our DFT code, HSE06 single point (60 atoms, 8 k-points): 3.4 min on 32 vCPUs (Intel Xeon).", "Our DFT code, r²SCAN single point with band energies (60 atoms, 36 k-points, bands at 4 k-points): 23 s on 16 vCPUs (Intel Xeon).", "Our DFT code, r²SCAN DFPT Γ-point phonons, permittivity and Born charges with their ground state (60 atoms, 16 k-points, further k-points of its own for the field's response): 6.0 min on 16 vCPUs (Intel Xeon).", "pydefect, finite-size charge corrections, 19 runs: 2 to 7 s each on 4 vCPUs, summing to 51 s.", "Our DFT code, r²SCAN single point, 5 runs (120 atoms, 1 k-point): from 33 s (charged cell) to 2.3 min (spin-polarised) on 4 vCPUs (Intel Xeon), summing to 5.0 min.", "Our DFT code, r²SCAN single point with band energies (60 atoms, 36 k-points, bands at 12 k-points): 75 s on 4 vCPUs (Intel Xeon).", "Its runs, timed or not, include those on the perfect crystal, and any on an element, but not those behind its hull of competing phases."]}}